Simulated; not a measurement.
{"formula": "HfFeRuAl", "space_group": "F-43m", "property": "Mössbauer parameters", "of": {"nucleus": "99Ru"}, "method": {"name": "r²SCAN", "program": "dft", "known_error": "In our tests its isomer shifts missed 11 measured ones by 0.06 mm/s on average, of a range of 1.9."}, "notes": ["The parameters are for atoms at rest. Velocities are for the γ ray of 89.4 keV. The coupling is eQVzz, for the excited level's tabulated quadrupole moment Q of +231 mb (Stone, IAEA, INDC(NDS)-0833, 2021).", "The hyperfine field rests on the calculated magnetic order, leaves out its orbital and dipolar parts, which can be as large, and isn't given as a value. In our tests on two oxides, with parallel spins, it was 0.9 and 2.9 times the measured one.", "The isomer shift is against Ru metal, from the density at the nucleus by a straight line that is fitted to the measured shifts of 11 sites. Four of those are complex ions, which we calculated in salts of our own choice. We haven't compared this nucleus's calculated couplings with measured ones.", "Spin–orbit coupling is left out, which can move the gradients at and beside Hf. In our tests it moved some heavy elements' by next to nothing, and Bi's in Bi₂Se₃ by over half.", "The gradients are those of the magnetic state, whose order, uneven filling of the orbitals or slight distortion can give a site a gradient or an asymmetry that the structure's symmetry forbids.", "The remaining notes are on the crystal's structure and ground state.", "r²SCAN puts the magnetic metals Cr, Fe and Co too low in energy beside many of their compounds, so one that has been made can seem unstable, most of all where that element is among its competing phases.", "r²SCAN can give a metal moments that are too large, or that the real one lacks, and can choose the wrong order."], "caution": "The crystal's structure or ground state is in some doubt; see the notes after the results.", "values": {"sites": {"Ru": {"isomer_shift_mm_per_s": -0.2, "quadrupole_coupling_mm_per_s": 0.01, "Vzz_1e21_V_per_m2": 0.077, "asymmetry": 0, "Vzz_axis": "along ⟨100⟩", "contact_hyperfine_field_T": null}}}, "structure": {"cell": {"a": 6.178}, "sites": [["Hf", "4a", 0, 0, 0], ["Fe", "4c", 0.25, 0.25, 0.25], ["Ru", "4d", 0.75, 0.75, 0.75], ["Al", "4b", 0.5, 0.5, 0.5]], "relaxed_in": "r²SCAN", "starting_structure": "a calculated one from the Open Quantum Materials Database"}, "ground_state": {"method": "r²SCAN", "program": "dft", "energy_above_hull_meV_per_atom": 116, "magnetic_order": "antiferromagnetic"}, "notes_on_the_results": {"notes": ["At Ru the calculation gives a contact hyperfine field of zero.", "By Löwdin's projections, Ru's d orbitals hold 7.52 electrons, and dxy + dx²−y² − (dxz + dyz)/2 − dz² is −0.04, with z along the axis of Vzz. These counts move charge from anions to cations, so they compare only between sites with like neighbours, and to about 0.03 electron. A positive imbalance makes Vzz more positive, but uneven p orbitals, which aren't counted, often outweigh it.", "The structure's symmetry would allow no gradient at Ru, but the magnetic order, or a distortion too slight to be shown, breaks that symmetry.", "The remaining notes are on the crystal's structure and ground state.", "A non-collinear magnetic order, of which none was calculated, is likely to be lower.", "In its magnetic order, a distortion strains the crystal by up to 2.8%, which is averaged out in the structure that is given."]}, "run_times": {"this_property": ["r²SCAN single point with electric field gradients, 2 runs (16 atoms, spin-polarised): 71 s (392 k-points) and 3.2 min (864 k-points) on 16 vCPUs (AMD EPYC).", "r²SCAN single point (16 atoms, 392 k-points, spin-polarised): 88 s on 16 vCPUs (AMD EPYC).", "Together these used 93 vCPU-minutes."]}}